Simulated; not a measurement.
{"formula": "Cu4Au", "space_group": "I4/m", "property": "relaxed structure and formation energy", "method": {"name": "r²SCAN", "program": "dft", "known_error": "On alloys and other crystals with few anions or none in our tests, it missed measured formation enthalpies by 0.05 eV per atom and volumes by 1.5% on average. Its competing phases and elements may have used any of our builds. Put on one zero, their energies agreed within 0.13 meV per atom in nine of ten, but about one magnetic run in fifty ended in another state."}, "notes": ["A learned potential took the relaxation's first steps, and DFT finished it. No distortion of lower symmetry was looked for, except any that an order of spins or orbitals brings, so the crystal may be unstable against one.", "The values with spin–orbit coupling rest on a further run, with no atom moved. All the others leave it out.", "The hull is built from a list of measured and predicted phases of these elements, in the same method. Most of those were relaxed by a learned potential and then loosely by DFT, which in a few left the potential's cell as it was.", "In our tests the cohesive energies of 22 transition metals missed by 0.4 eV per atom on average, and a compound carries its elements' errors in proportion.", "The states at the Fermi level are averaged over about 0.1 eV.", "The formation energy is relative to fcc Cu and fcc Au."], "structure": {"cell": {"a": 5.894, "c": 3.669}, "sites": [["Cu", "8h", 0.1926, 0.4042, 0], ["Au", "2a", 0, 0, 0]], "relaxed_in": "r²SCAN", "before_relaxation": {"source": "a calculated one from the Alexandria database", "space_group": "I4/m", "cell": {"a": 5.905, "c": 3.799}, "sites": [["Cu", "8h", 0.1939, 0.4061, 0], ["Au", "2a", 0, 0, 0]]}}, "values": {"formation_energy_eV_per_atom": -0.023, "energy_above_hull_meV_per_atom": 10, "cohesive_energy_eV_per_atom": 3.82, "band_gap_eV": 0.0, "states_at_fermi_level_per_eV_per_atom": 0.28, "unenhanced_sommerfeld_coefficient_mJ_per_K2_per_mol_of_atoms": 0.65, "density_g_per_cm3": 11.76, "volume_Å3_per_atom": 12.74, "magnetic_order": "none", "formation_energy_with_spin_orbit_eV_per_atom": -0.033, "band_gap_with_spin_orbit_eV": 0.0, "states_at_fermi_level_with_spin_orbit_per_eV_per_atom": 0.28, "dimensions_of_bonding": 3, "is_polar": false, "nearest_neighbours_Å": {"Cu–Cu": 2.54, "Cu–Au": 2.64}, "neighbours": {"Cu": "9 Cu at 2.54 to 2.68 Å and 3 Au at 2.64 Å [cuboctahedron]", "Au": "12 Cu at 2.64 Å [cuboctahedron]"}, "shortest_distances_of_other_pairs_Å": {"Au–Au": 3.67}, "lowest_mixture_of_other_formulas": [{"formula": "Cu3Au", "space_group": "Pm-3m", "share_of_atoms": 0.8, "formation_energy_eV_per_atom": -0.041, "structure_is_from": "the Materials Project"}, {"formula": "Cu", "share_of_atoms": 0.2}], "energy_above_that_mixture_meV_per_atom": 10}, "notes_on_the_results": {"notes": ["Learned potentials relaxed some other structures of this formula and put them higher, and DFT didn't calculate them. The nearest is in space group R-3m, and is estimated to lie about 95 meV per atom higher.", "The relaxed crystal is itself among the listed phases, one from Alexandria.", "No lower state came from starting with parallel spins."]}, "run_times": {"relaxation_and_ground_state": ["The learned potential PET-MAD, first guess at the structure, which DFT may not use (5 atoms): 12 s on 4 vCPUs (AMD EPYC).", "r²SCAN single point, 5 runs (5 atoms): from 7 s (160 k-points, spin-polarised) to 15 s (1,296 k-points) on 4 vCPUs (AMD EPYC), summing to 51 s.", "r²SCAN relaxation (5 atoms, 640 k-points, 7 steps): 15 s on 4 vCPUs (AMD EPYC).", "r²SCAN relaxation (5 atoms, 1,296 k-points, 5 steps): 12 s on 16 vCPUs (AMD EPYC).", "r²SCAN single point with band energies (5 atoms, 768 k-points, bands at 414 k-points): 24 s on 4 vCPUs (AMD EPYC).", "r²SCAN single point with density of states (5 atoms, 375 k-points, 3,000-point k-mesh for the density of states): 16 s on 4 vCPUs (AMD EPYC).", "r²SCAN+SOC single point with density of states (5 atoms, 375 k-points, 3,000-point k-mesh for the density of states): 18 s on 16 vCPUs (AMD EPYC).", "Together these used 16 vCPU-minutes."]}}